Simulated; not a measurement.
{"formula": "Y5Ge3", "space_group": "I4/mcm", "property": "electric field gradients and quadrupole couplings", "method": {"name": "r²SCAN", "program": "dft", "known_error": "In our tests on 74 crystals, none a known magnet or with a U, 83 quadrupole couplings lay typically 10% from the measured ones, but small ones can be far off, and in four salts with nearly degenerate d orbitals Fe's Mössbauer splittings were mostly 1.6 to 3 times too large."}, "notes": ["The gradients are for atoms at rest. Vzz is the tensor's principal value of largest size. A coupling is the size of eQVzz/h, for the isotope's tabulated quadrupole moment Q (Stone, IAEA, INDC(NDS)-0833, 2021). A site's number counts its element's sites in the structure's order.", "The gradients are those of the magnetic state, whose order, uneven filling of the orbitals or slight distortion can give a site a gradient or an asymmetry that the structure's symmetry forbids. Where it makes a site's atoms differ, the largest is given. An NQR line leaves out the hyperfine field of that order, which would split it."], "caution": "Some of these results are doubtful; see the notes after them.", "values": {"sites": {"Y1": {"Vzz_1e21_V_per_m2": 12.2, "asymmetry": 0.0}, "Y2": {"Vzz_1e21_V_per_m2": -3.61, "asymmetry": 0.28}, "Ge1": {"Vzz_1e21_V_per_m2": 0.12, "asymmetry": 0.0, "Vzz_axis": "along c (towards a neighbouring Y)", "isotope": "73Ge", "quadrupole_coupling_size_MHz": 0.554, "highest_NQR_line_MHz": 0.092}, "Ge2": {"Vzz_1e21_V_per_m2": 5.21, "asymmetry": 0.89, "Vzz_axis": "at right angles to c (towards a neighbouring Ge)", "isotope": "73Ge", "quadrupole_coupling_size_MHz": 24.7, "highest_NQR_line_MHz": 3.84}}}, "structure": {"cell": {"a": 7.758, "c": 13.39}, "sites": [["Y", "4c", 0, 0, 0], ["Y", "16l", 0.1602, 0.6602, 0.1449], ["Ge", "4a", 0, 0, 0.25], ["Ge", "8h", 0.3564, 0.8564, 0]], "relaxed_in": "r²SCAN", "starting_structure": "a calculated one from the Alexandria database"}, "ground_state": {"method": "r²SCAN", "program": "dft", "energy_above_hull_meV_per_atom": 81, "magnetic_order": "ferromagnetic"}, "notes_on_the_results": {"notes": ["By Löwdin's projections, Ge1's p orbital along the axis of Vzz holds 1.15 electrons, and the two across it 1.14 each on average; Ge2's p orbital along the axis of Vzz holds 0.99 electrons, and the two across it 1.14 each on average. These counts move charge from anions to cations, so they compare only between sites with like neighbours, and to about 0.03 electron. In our tests an imbalance of under 0.2 electron followed the gradient poorly.", "At Y1 and Y2, a coarser mesh of k-points may change the gradient by up to a quarter, or by 0.04 × 10²¹ V/m² where it is small.", "Where the asymmetry is near 1, Vzz's sign and axis say little.", "The remaining notes are on the crystal's structure and ground state.", "The crystal lies 81 meV per atom above another structure of this formula, one from the Materials Project in space group P6_3/mcm.", "DFT often gives a metal weak moments that the real one lacks, so this one's may not be real."]}, "run_times": {"this_property": ["r²SCAN single point with electric field gradients, 2 runs (16 atoms, spin-polarised): 56 s (245 k-points) and 71 s (8×8×8 k-mesh) on 16 vCPUs (AMD EPYC).", "r²SCAN single point (16 atoms, 245 k-points, spin-polarised): 50 s on 16 vCPUs (AMD EPYC).", "Together these used 47 vCPU-minutes."]}}